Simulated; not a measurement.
{"formula": "RbAc2CuS4", "space_group": "Cmcm", "property": "orbital make-up of the electronic states", "method": {"name": "r²SCAN+rVV10, with Löwdin's projections of the states", "program": "our DFT code", "known_error": "In our tests on 61 crystals, our DFT code and VASP agreed within 0.05 eV on a centre and 1 point on a share nine times in ten, but another choice of orbitals often changes a share by 10 to 60% of itself, and typically moves a centre by 0.1 eV, or by 0.3 for an early metal's d and 0.7 for a metal's p."}, "notes": ["Our DFT code projects the states on free atoms' orbitals, made orthogonal by Löwdin's method, and our own script averages over energy, so counts and shares are approximate.", "A shell's centre is the mean energy of the middle 80% of its filled states, over all its element's atoms, and its marks are the means around their 10% and 90% points. Its count includes its share of the bonds, so a formally empty shell has one too.", "Energies are from the valence-band top, and states are counted down to −12 eV, or −17 for Rb 4p, Ac 6d and S 3p. A shell may have gaps between its marks, so its centre is a mean and needn't be a level. Weight in a distant band can pull a mark far out, and the centre too.", "The shares of the highest filled and the lowest empty state are means over any states that are degenerate with them. Those within 0.3 eV can differ, since a flatter band nearby can outweigh that state.", "The rest of the states lies in shells that aren't named, such as most elements' outer s, or in no orbital, as between the atoms. Most metals' empty p shells aren't projected on, so their neighbours' counts and shares take in part of that weight.", "The d shell of Ac is wide enough to take in part of the neighbours' states, so its weight in the filled states can be too high.", "The f shell of Ac is empty in the free atom, so its count is mixed in from other states, and its weight in the filled states depends much on the projection.", "r²SCAN puts the empty f levels of Ac too low, so their share of the lowest empty states can be too high.", "These states are calculated without spin–orbit coupling, which would split Rb 4p.", "The remaining notes are on the crystal's structure and ground state.", "r²SCAN+rVV10 puts Cu's and Ag's filled d levels too high, so such a compound's gap is typically 0.6 to 1.1 eV too narrow, and can close."], "values": {"filled_shells": {"Rb 4p": {"electrons_per_atom": 6.0, "centre_eV": -10.61, "lower_mark_eV": -10.8, "upper_mark_eV": -10.5}, "Cu 3d": {"electrons_per_atom": 9.8, "centre_eV": -1.28, "lower_mark_eV": -2.9, "upper_mark_eV": -0.3}, "Ac 6d": {"electrons_per_atom": 1.8, "centre_eV": null, "lower_mark_eV": null, "upper_mark_eV": -1.2}, "Ac 5f": {"electrons_per_atom": 0.5, "centre_eV": -2.73, "lower_mark_eV": -10.0, "upper_mark_eV": -0.5}, "S 3p": {"electrons_per_atom": 4.8, "centre_eV": -2.4, "lower_mark_eV": -3.7, "upper_mark_eV": -0.9}}, "shares_within_0.3_eV_of_the_valence_band_top_percent": {"Cu 3d": 53, "S 3p": 39, "Ac 5f": 3, "Ac 6d": 3, "the rest": 3}, "shares_within_0.3_eV_of_the_conduction_band_bottom_percent": {"Ac 6d": 79, "S 3p": 8, "Ac 5f": 4, "Cu 3d": 1, "the rest": 8}, "shares_of_the_highest_filled_state_percent": {"Cu 3d": 51, "S 3p": 42, "Ac 5f": 3, "the rest": 3}, "shares_of_the_lowest_empty_state_percent": {"Ac 6d": 80, "S 3p": 7, "Cu 3d": 2, "Ac 5f": 2, "the rest": 9}}, "structure": {"cell": {"a": 4.263, "b": 14.64, "c": 14.466}, "sites": [["Rb", "4c", 0, 0.1035, 0.25], ["Cu", "4c", 0, 0.8321, 0.25], ["Ac", "8f", 0, 0.3653, 0.0603], ["S", "4a", 0, 0, 0], ["S", "4c", 0, 0.422, 0.25], ["S", "8f", 0, 0.2614, 0.6186]], "relaxed_in": "r²SCAN+rVV10", "starting_structure": "a calculated one from the Alexandria database"}, "ground_state": {"method": "r²SCAN+rVV10", "program": "our DFT code", "energy_above_hull_meV_per_atom": 27, "magnetic_order": "none"}, "notes_on_the_results": {"notes": ["Part of Ac 6d lies far down, among the s bands, which pull its lower mark down to −12.4 eV, and can pull its centre too, which comes out at −4.13 eV, so neither is given as a value.", "The highest energy at which Rb 4p holds most of the states is −10.41 eV, and the next band begins 5.90 eV above that."]}, "run_times": {"this_property": ["Our DFT code, r²SCAN+rVV10 single point with density of states (16 atoms, 108 k-points, 784-point k-mesh for the density of states): 53 s on 16 vCPUs (AMD EPYC)."]}}